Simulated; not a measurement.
{"formula": "Ba9Nb10O30", "space_group": "P-1", "property": "relaxed structure and formation energy", "method": {"name": "r²SCAN", "program": "dft", "known_error": "On oxides and halides in our tests, it missed measured formation enthalpies by 0.07 eV per atom and volumes by 1% on average. Its competing phases and elements may have used any of our builds. Put on one zero, their energies agreed within 0.13 meV per atom in nine of ten, but about one magnetic run in fifty ended in another state."}, "notes": ["A learned potential took the relaxation's first steps, and DFT finished it. No distortion of lower symmetry was looked for, except any that an order of spins or orbitals brings, so the crystal may be unstable against one.", "The hull is built from a list of measured and predicted phases of these elements, in the same method. Most of those were relaxed by a learned potential and then loosely by DFT, which in a few left the potential's cell as it was.", "In our tests the cohesive energies of 22 transition metals missed by 0.4 eV per atom on average, and a compound carries its elements' errors in proportion.", "The states at the Fermi level are averaged over about 0.1 eV.", "A label such as Ba1 counts that element's sites, in the structure's order.", "The formation energy is relative to bcc Ba, bcc Nb and O₂ molecules.", "Our list of phases has no other structure of this formula, so none was compared.", "The relaxed crystal is itself among the listed phases, one from the Materials Project."], "values": {"formation_energy_eV_per_atom": -3.124, "energy_above_hull_meV_per_atom": 0, "cohesive_energy_eV_per_atom": 6.55, "band_gap_eV": 0.0, "states_at_fermi_level_per_eV_per_atom": 0.24, "unenhanced_sommerfeld_coefficient_mJ_per_K2_per_mol_of_atoms": 0.57, "density_g_per_cm3": 6.46, "volume_Å3_per_atom": 13.87, "magnetic_order": "none", "dimensions_of_bonding": 3, "is_polar": false, "nearest_neighbours_Å": {"Nb–O": 2.01, "Ba–O": 2.84}, "neighbours": {"Ba1, Ba2, Ba3, Ba4 and Ba5": "12 O at 2.84 to 2.92 Å [BaO₁₂ cuboctahedron]", "Nb1, Nb2, Nb3, Nb4 and Nb5": "6 O at 2.01 to 2.07 Å [NbO₆ octahedron]", "O1, O2, O4, O5, O8, O10, O11, O14, O15 and O16": "2 Nb at 2.04 to 2.07 Å (179 to 180° apart) and 4 Ba at 2.88 to 2.92 Å", "O3, O6, O7, O9, O12 and O13": "2 Nb at 2.01 to 2.02 Å (175 to 176° apart) and 3 Ba at 2.84 to 2.88 Å"}, "shortest_distances_of_other_pairs_Å": {"Ba–Nb": 3.48}, "lowest_mixture_of_other_formulas": [{"formula": "Ba13Nb14O42", "space_group": "P-1", "share_of_atoms": 0.939, "formation_energy_eV_per_atom": -3.122, "structure_is_from": "the Materials Project"}, {"formula": "BaNb2O6", "space_group": "P2_1/c", "share_of_atoms": 0.061, "formation_energy_eV_per_atom": -3.121, "structure_is_from": "the Materials Project"}], "energy_above_that_mixture_meV_per_atom": -2}, "structure": {"cell": {"a": 9.123, "b": 9.121, "c": 9.128, "alpha": 101.53, "beta": 113.55, "gamma": 90.03}, "sites": [["Ba", "1a", 0, 0, 0], ["Ba", "2i", 0.1978, 0.1052, 0.5001], ["Ba", "2i", 0.1984, 0.5984, 0.9946], ["Ba", "2i", 0.395, 0.6976, 0.4994], ["Ba", "2i", 0.3989, 0.1999, 0.0001], ["Nb", "2i", 0.0003, 0.2527, 0.7474], ["Nb", "2i", 0.1968, 0.8457, 0.746], ["Nb", "2i", 0.1979, 0.3526, 0.2529], ["Nb", "2i", 0.396, 0.4511, 0.7472], ["Nb", "2i", 0.4, 0.9497, 0.2499], ["O", "1e", 0.5, 0.5, 0], ["O", "1f", 0.5, 0, 0.5], ["O", "2i", 0.0005, 0.2466, 0.247], ["O", "2i", 0.0999, 0.0498, 0.7498], ["O", "2i", 0.1, 0.3003, 0.0001], ["O", "2i", 0.1011, 0.8047, 0.4997], ["O", "2i", 0.1016, 0.5511, 0.2462], ["O", "2i", 0.2, 0.8503, 0.25], ["O", "2i", 0.2033, 0.3477, 0.7536], ["O", "2i", 0.3004, 0.15, 0.2502], ["O", "2i", 0.2997, 0.8996, 0.9998], ["O", "2i", 0.3052, 0.3991, 0.5], ["O", "2i", 0.3045, 0.6526, 0.7532], ["O", "2i", 0.3999, 0.45, 0.2498], ["O", "2i", 0.3998, 0.9503, 0.7496], ["O", "2i", 0.4998, 0.7501, 0.2501]], "relaxed_in": "r²SCAN", "before_relaxation": {"source": "a calculated one from the Materials Project", "space_group": "P-1", "cell": {"a": 9.198, "b": 9.201, "c": 9.206, "alpha": 101.51, "beta": 113.54, "gamma": 90.03}, "sites": [["Ba", "1a", 0, 0, 0], ["Ba", "2i", 0.1978, 0.1047, 0.5], ["Ba", "2i", 0.1987, 0.5985, 0.9953], ["Ba", "2i", 0.3954, 0.6975, 0.4995], ["Ba", "2i", 0.3989, 0.2, 0.0001], ["Nb", "2i", 0.0004, 0.2529, 0.7474], ["Nb", "2i", 0.1968, 0.8456, 0.746], ["Nb", "2i", 0.1977, 0.3525, 0.2529], ["Nb", "2i", 0.3957, 0.4511, 0.7471], ["Nb", "2i", 0.4, 0.9497, 0.2498], ["O", "1e", 0.5, 0.5, 0], ["O", "1f", 0.5, 0, 0.5], ["O", "2i", 0.0004, 0.2462, 0.2465], ["O", "2i", 0.0998, 0.0498, 0.7496], ["O", "2i", 0.1, 0.3004, 0], ["O", "2i", 0.1013, 0.8048, 0.4998], ["O", "2i", 0.1016, 0.5511, 0.2463], ["O", "2i", 0.2001, 0.8501, 0.2501], ["O", "2i", 0.2035, 0.3476, 0.7539], ["O", "2i", 0.3002, 0.1499, 0.2501], ["O", "2i", 0.2997, 0.8997, 0.9998], ["O", "2i", 0.3052, 0.3989, 0.5], ["O", "2i", 0.3045, 0.6526, 0.7534], ["O", "2i", 0.4, 0.45, 0.25], ["O", "2i", 0.3999, 0.9501, 0.7497], ["O", "2i", 0.4999, 0.7502, 0.2501]]}}, "notes_on_the_results": {"notes": ["Through their 12 O, Ba1 and Ba5 each share faces with 6 Ba and 8 Nb, and corners with 10 Ba. Through their 12 O, Ba2 to Ba4 each share faces with 5 Ba and 8 Nb, and corners with 11 Ba. Through their 6 O, Nb1 to Nb4 each share faces with 7 Ba, and corners with 6 Nb (Nb–O–Nb 175 to 180°). Through its 6 O, Nb5 shares faces with 8 Ba, and corners with 6 Nb (Nb–O–Nb 179 to 180°).", "No lower state came from starting with parallel or opposed spins. The first, coarse run had moments, which died in the relaxation."]}, "run_times": {"relaxation_and_ground_state": ["The learned potential PET-MAD, first guess at the structure, which DFT may not use (49 atoms): 12 s on 4 vCPUs (Intel Xeon).", "r²SCAN single point, 3 runs (49 atoms, spin-polarised): from 4 s to 4 s (both of those: 36 k-points, light settings) on one H100 GPU, summing to 11 s.", "r²SCAN single point, 9 runs: from 14 s (49 atoms, 48 k-points, light settings) to 62 s (98 atoms, 24 k-points, spin-polarised, light settings) on 16 vCPUs (AMD EPYC), summing to 6.0 min.", "r²SCAN single point, 4 runs (49 atoms, 36 k-points, light settings): from 34 s to 1.9 min (spin-polarised) on 4 vCPUs, summing to 4.9 min.", "r²SCAN relaxation, 2 runs (49 atoms, 60 k-points, spin-polarised, 5 steps): 78 to 79 s each on 16 vCPUs (AMD EPYC).", "r²SCAN single point with band energies (49 atoms, 72 k-points, bands at 202 k-points): 2.2 min on 16 vCPUs (AMD EPYC).", "Together these used 3.2 vCPU-hours and 11 s of an H100."]}}